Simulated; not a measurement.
{"film": "amorphous In–Ga–Zn oxide (In:Ga:Zn = 5:1:3)", "defect": "one added H", "method": "Plane-wave PAW DFT in VASP 6.6.1, with the potentials In_d, Ga_d_GW, Zn, O and H, at 450 eV, in a periodic amorphous cell of about 72 metal atoms, made self-consistent at the one k-point (¼, ¼, ¼). Each run begins with a rough one in PBEsol, which in a charged cell gives a BRMIX warning, as it starts from neutral atoms. Every run is a single point at a structure that r²SCAN relaxed in our DFT code, in a cell that a learned potential had quenched. A defect's structure is a minimum from a search about one site. It needn't be the lowest there, nor its charge the stable one. The cell has one defect for about 100 O, and a uniform background cancels any charge. Its O are matched to the perfect film's by the least movement, which also names any vacant site, and a distance from the defect is from the nearest of that site and its H. r²SCAN and LAK are meta-GGAs, and HSE06 is a screened hybrid. A quadrupole coupling, as NMR sees it, is C_Q = eQV_zz/h, where V_zz is the largest principal value in size of the electric field gradient at the nucleus, with the atoms at rest and no spin. η is that tensor's asymmetry, from 0 to 1, and near 1 the sign of C_Q means little. Q is 2.85783 for ²H, −25.58 for ¹⁷O, 772 for ¹¹⁵In, 107 for ⁷¹Ga and 122 for ⁶⁷Zn, in mb (Pyykkö, Mol. Phys. 116, 1328, 2018), the last good to 8%. The cores are frozen, so their polarisation is left out. The atoms described are any H, any hydroxyl's O, the nearest metal to any H on metal and, where electrons are trapped, the nearby metal or pair of metals whose spheres gain most s electrons in r²SCAN. Beside an H, those must also match the metals that hold the electrons in our DFT code. If that leaves no O or no metal, the most changed one is added, which is that within 4 Å whose 1s level the defect moves most, up or down. In, Ga and Zn count as bonded to O within 2.65, 2.35 and 2.5 Å, and to H within 2.45, 2.2 and 2.25, and H to O within 1.3.", "film's_making": "The film is modelled by 6 cubic, periodic and stoichiometric cells of 168 atoms, with no surface and no hydrogen of their own. A learned potential cooled each from a melt, at 10 K/ps from 1,900 to 700 K, at no pressure. 2 more of this film's cells were dropped for beginning to crystallise. r²SCAN relaxed the cells to zero pressure, though a cube keeps a shear stress of about 1 GPa, and aged them: it put a vacancy (neutral, and +2) or a proton at each O, or a hydride beside each metal atom, relaxed, undid that and relaxed again, and kept any form that was over 0.04 eV lower with no O–O or metal–metal bond. A wider search can still find lower ones. A sputtered or ALD film isn't made so, and its structure may differ.", "known_errors": "Against PySCF's r²SCAN with all electrons in 11 small molecules, the gradients at In, Ga and Zn were on average 10 to 12% too small with the usual potentials, and 2 to 4% with semicore ones, which free the next s and p shells. With either they were about 4% too small at O, and 3% too large at H. In four cells of amorphous InGaZnO₄, semicore potentials raised In's by 10%, Ga's by 9% and Zn's by 4%. No value here is corrected for that. In five defects' cells with the usual potentials, a cutoff of 600 eV or four k-points moved an element's in r²SCAN by under 1% on average. No larger cell was tried, and no second code has repeated a film.", "lab_check": "Against seven measured couplings of Zn, Ga and O in crystalline oxides and hydroxides, r²SCAN's median miss was 20%, which misses our bar of 15%, LAK's 20% and HSE06's 18%. r²SCAN's were 20 to 26% too small at three Ga, 43% at the one Zn, and up to 17% too large at three O. With semicore potentials, which we tried afterwards, its median miss was 18%. We found none at In or H, or in a film.", "series": "Quadrupole couplings: added H atoms in amorphous In–Ga–Zn oxide (In:Ga:Zn = 5:1:3)", "cell": {"name": "cell 1, site 108", "atoms_with_no_defect": "In40 Ga8 Zn24 O96", "side_Å": 12.89, "film's_density_g/cm³": 6.31}, "charge": "−1", "hydrogen_is": "a hydroxyl", "atoms_within_4_Å_of_the_defect_or_described_below,_by_their_numbers_in_this_cell,_xyz_in_Å": "H 168: 0.00 0.00 0.00; O 104: 0.24 0.65 0.70; O 134: -0.56 -0.55 -1.60; Zn 64: -0.02 2.12 -0.79; O 154: -0.10 -2.32 0.59; O 144: 1.68 1.45 -1.35; Zn 62: 2.38 0.91 0.59; Zn 50: -1.07 1.09 2.16; In 0: -1.85 -1.92 -0.64; O 108: 2.67 -1.15 0.40; Ga 41: 1.55 -2.52 -0.32; In 31: 1.33 -0.26 -2.70; Ga 40: -0.33 -1.94 2.38; O 97: -1.79 2.08 -1.48; O 101: -1.55 -0.67 2.85; In 37: -1.95 0.44 -2.87; O 90: 1.41 -2.40 -2.12; O 157: -2.88 1.64 1.41; O 91: -0.08 1.27 -3.60; O 79: -3.56 -1.27 0.59; In 39: 0.56 3.13 2.23; Ga 42: -3.18 2.27 -0.38; O 72: 0.36 3.96 0.05", "about_this_form": ["A wider search in r²SCAN has since found a lower form at this site and charge.", "In r²SCAN this form's highest filled level lies over the conduction edge or within 0.3 eV of it, so in a larger cell the band may take its electrons.", "Its H is bonded as at charge +1, and metals nearby trap the two further electrons. Except in Ga-rich films with no In, such forms nearly always lie over their site's form at +1 in HSE06, even with the Fermi level at the conduction edge."], "nuclei": [{"nucleus": "²H of atom 168", "is": "a hydroxyl's H", "neighbours_(and_how_many_O_each_metal_has)": "nearest O at 0.991 and 1.78 Å; its O has Zn at 2.00 Å (3 O), Zn at 2.11 Å (4 O), Zn at 2.16 Å (5 O)", "C_Q_MHz": {"r²SCAN": 0.221, "LAK": 0.219, "HSE06": 0.222}, "η": {"r²SCAN": 0.05, "LAK": 0.05, "HSE06": 0.05}}, {"nucleus": "¹⁷O of atom 104", "is": "a hydroxyl's O", "neighbours_(and_how_many_O_each_metal_has)": "Zn at 2.00 Å (3 O), Zn at 2.11 Å (4 O), Zn at 2.16 Å (5 O); H at 0.991 Å", "from_the_defect_Å": 0.99, "in_the_perfect_film": "Zn at 1.84 Å (3 O), Zn at 2.03 Å (4 O), Zn at 2.21 Å (5 O), In at 2.21 Å (6 O)", "moved_from_there_Å": 1.1, "in_the_perfect_film_in_r²SCAN": {"C_Q_MHz": -2.42, "η": 0.75}, "C_Q_MHz": {"r²SCAN": -4.68, "LAK": -4.96, "HSE06": -4.7}, "η": {"r²SCAN": 0.32, "LAK": 0.28, "HSE06": 0.29}}, {"nucleus": "¹¹⁵In of atom 39", "is": "a metal with a share of the trapped electrons", "neighbours": "O at 2.15, 2.19, 2.23 and 2.34 Å; nearest metal Zn at 2.61 Å", "from_the_defect_Å": 3.88, "in_the_perfect_film": "O at 2.13, 2.15, 2.16, 2.20, 2.21 and 2.37 Å; nearest metal Zn at 3.22 Å", "moved_from_there_Å": 0.65, "s_electrons_gained_in_r²SCAN": 0.15, "in_the_perfect_film_in_r²SCAN": {"C_Q_MHz": 188, "η": 0.85}, "C_Q_MHz": {"r²SCAN": -185, "LAK": -183, "HSE06": -194}, "η": {"r²SCAN": 0.19, "LAK": 0.13, "HSE06": 0.14}}], "other_atoms_within_4_Å": {"columns": "the atom (and its neighbours), its distance from the defect in Å, C_Q in MHz in the perfect film in r²SCAN, the same here in r²SCAN, LAK and HSE06, and η here in r²SCAN", "rows": ["O 134 (In3) 1.78 -3.51 3.82 -3.58 4.03 0.97", "Zn 64 (4 O) 2.26 -26.8 -27.9 -28.3 -28.7 0.55", "O 154 (InGa2) 2.40 5.37 5.20 4.91 5.36 0.69", "O 144 (In2Zn2) 2.60 1.15 1.55 1.44 1.66 0.69", "Zn 62 (5 O) 2.62 13.7 15.8 16.2 15.9 0.39", "Zn 50 (3 O) 2.64 54.2 -13.0 -13.8 -14.6 0.85", "In 0 (6 O) 2.74 46 -50 -50 -54 0.29", "O 108 (In2GaZn) 2.93 -1.82 1.60 1.57 1.66 0.97", "Ga 41 (4 O) 2.98 -19.1 -20.3 -20.2 -21.3 0.29", "In 31 (6 O) 3.02 -98 -82 -82 -86 0.38", "Ga 40 (4 O) 3.09 13.3 14.9 15.0 15.6 0.76", "O 97 (InGaZn) 3.12 4.22 4.05 3.75 4.22 0.70", "O 101 (GaZn2) 3.32 4.48 -4.39 -4.21 -4.56 0.69", "In 37 (6 O) 3.50 -168 -141 -140 -149 0.75", "O 90 (InGaZn) 3.51 5.07 5.39 5.15 5.52 0.40", "O 157 (In2GaZn) 3.61 1.35 2.33 2.17 2.38 0.51", "O 91 (In4) 3.82 -2.17 -2.15 -2.05 -2.27 0.76", "O 79 (In4) 3.83 2.64 2.04 1.93 2.14 0.35", "Ga 42 (4 O) 3.93 22.3 18.5 18.6 19.3 0.69", "O 72 (In2GaZn) 3.98 -2.44 -2.23 -2.12 2.36 0.99"]}, "run_times": ["r²SCAN ground state, with core levels and field gradients, in VASP, 2 runs (168 to 169 atoms): 422 to 720 s each on 16 vCPUs (AMD EPYC, Intel Xeon).", "LAK ground state, with core levels and field gradients, in VASP (169 atoms): 809 s on 16 vCPUs (Intel Xeon).", "HSE06 ground state, with core levels and field gradients, in VASP (169 atoms): 3,294 s on 16 vCPUs (AMD EPYC)."]}